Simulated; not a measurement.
{"formula": "Pd2Ag3Au", "space_group": "Cmmm", "property": "Bader charges", "method": {"name": "r²SCAN, with Bader's analysis of the density", "program": "our DFT code", "known_error": "In our tests on over 100 crystals, our DFT code's and VASP's mean charges of an element differed by 0.01 e in the median, and by about 0.3 e at most, in perchlorates, where our DFT code's match a calculation with all the electrons."}, "notes": ["A Bader charge is not an oxidation state: in a salt it's usually smaller, and in an alloy it also counts how the atoms share the space.", "Our own script averages the atoms' charges, and gives any maximum of the density on a bond between two like atoms of a non-metal or metalloid to those atoms.", "Electrons between the atoms, as in an electride, count as an atom's unless the density has a maximum there.", "The values leave out spin–orbit coupling."], "structure": {"cell": {"a": 4.068, "b": 12.143, "c": 3.993}, "sites": [["Pd", "4i", 0, 0.3331, 0], ["Ag", "2c", 0.5, 0, 0.5], ["Ag", "4j", 0, 0.169, 0.5], ["Au", "2a", 0, 0, 0]], "relaxed_in": "r²SCAN", "starting_structure": "a calculated one from the Alexandria database"}, "values": {"mean_charges_e": {"Pd": -0.12, "Ag": 0.17, "Au": -0.26}, "mean_basin_volumes_Å3": {"Pd": 16.6, "Ag": 15.6, "Au": 18.7}}, "ground_state": {"method": "r²SCAN", "program": "our DFT code", "energy_above_hull_meV_per_atom": 5, "magnetic_order": "none"}, "run_times": {"this_property": ["Our DFT code, r²SCAN single point with Bader charges (6 atoms, 864 k-points): 26 s on 4 vCPUs (AMD EPYC)."]}}